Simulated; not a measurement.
{"formula": "CdAl4Sb4S", "space_group": "R3m", "property": "point defect", "of": {"defect": "Si on Al's site", "site": ["Al", "3a", 0, 0, 0.5973]}, "method": {"name": "r²SCAN+rVV10 supercell at one k-point, searched from several starting structures in PBEsol, corrected for its size, and set against HSE06's band edges", "program": "VASP 6.6.1, with our DFT code for the band edges and the permittivity, and pydefect 0.10.1 for the correction"}, "notes": ["Charges from +1 to −1 were calculated, in a supercell of 70 atoms whose images lie 11.4 Å apart. There, at one mean-value k-point, away from Γ, VASP relaxed 14 defect structures with PBEsol, and then, with r²SCAN+rVV10, the best at each charge that the defect held. A relaxation stops, often at its first step in the second functional, once it is predicted to gain under 4 meV more in the first or 8 meV in the second, and that gain is counted. One that runs out of steps may have up to 50 meV left. The size correction (after Kumagai and Oba) uses a static permittivity of 11.3. Of three sites it is on the one that is lowest at a charge of +1, by 0.18 and 0.39 eV in PBEsol. Its other charges were started only there, and on another site its levels may differ. Of the four sites that Al has, only three were calculated.", "Only the nearest neighbours are listed, so longer bonds may be left out.", "The remaining notes are on the crystal's structure and ground state.", "Without spin–orbit coupling, a narrow gap in r²SCAN+rVV10 of a compound of Sb, Te, Hg or Tl can be too wide as well as too narrow.", "With spin–orbit coupling a gap in r²SCAN+rVV10 is usually too narrow, so it needn't be nearer the real one than the gap without."], "values": {"host_band_gap_eV": 1.34, "stable_charges": [1, 0], "transition_levels": [{"charges": "+1/0", "above_valence_band_eV": 1.32, "below_conduction_band_eV": 0.02, "kind": "shallow donor"}], "formation_energy_with_fermi_level_at_valence_band_top_eV": {"+1": 0.07, "0": 1.39, "-1": 3.22}, "formation_energy_with_fermi_level_in_mid_gap_eV": 0.74, "growth_for_these_energies": {"favours_the_defect": "most", "chemical_potentials_from_elements_at_0_K_eV": {"Si": 0.0, "Al": -0.31}, "in_equilibrium_with": ["the phases into which the crystal would decompose, in its place", "elemental Cd", "elemental Si", "solid AlSb from the Materials Project", "solid CdSb from the Materials Project"]}}, "structure": {"cell": {"a": 4.325, "c": 52.529}, "sites": [["Cd", "3a", 0, 0, 0], ["Al", "3a", 0, 0, 0.1961], ["Al", "3a", 0, 0, 0.3936], ["Al", "3a", 0, 0, 0.5973], ["Al", "3a", 0, 0, 0.7948], ["Sb", "3a", 0, 0, 0.1452], ["Sb", "3a", 0, 0, 0.5465], ["Sb", "3a", 0, 0, 0.744], ["Sb", "3a", 0, 0, 0.9475], ["S", "3a", 0, 0, 0.3504]], "relaxed_in": "r²SCAN+rVV10", "starting_structure": "a calculated one, made by putting other elements into a structure from the Materials Project or the Crystallography Open Database and relaxing it with the learned potential PET-OMat"}, "ground_state": {"method": "r²SCAN+rVV10", "program": "our DFT code", "energy_above_hull_meV_per_atom": 16, "magnetic_order": "none"}, "notes_on_the_results": {"notes": ["Aligned by the mean electrostatic potential, HSE06's valence-band top lies 0.20 eV below r²SCAN+rVV10's, and its conduction-band bottom 0.18 eV above r²SCAN+rVV10's, whose gap is 0.97 eV with the supercell's settings. These values leave out spin–orbit coupling, which narrows the ground state's gap by 0.20 eV. Unless it is said below, a deep level stays put while those edges move, so its depth changes by that edge's shift.", "The level (+1/0) is shallow: no deeper state of its electron was found by a search that began in PBEsol, and a hydrogen-like model with a calculated band mass of 0.2 free-electron masses binds it by roughly 0.022 eV. No negative state was found to be stable in the gap (though the crossing (+1/−1) lies only 0.23 eV inside the conduction band).", "At a charge of +1, it has 4 Sb at 2.59 to 2.62 Å, where Al had 4 Sb at 2.65 Å.", "At a charge of −1 it or the atoms near it can rearrange, but the best such structure that was found misses being stable by 0.49 eV where it comes nearest: it has 3 Sb at 2.61 to 2.66 Å and 3 Al at 3.03 to 3.14 Å, where Al had 4 Sb at 2.65 Å (of which 1 Sb is now 4.01 Å away), and lies 1.7 Å off the site.", "These energies put the crystal 16 meV per atom above its competing phases of other formulas, which is within the functional's error, so it is taken as level with them, which narrows the chemical potentials' range or fixes them."], "on_the_method": {"known_error": "Twenty donors' levels were 0.15 eV from measured ones on average, but the seven deeper than 0.1 eV were 0.4 off and the worst 1.4; formation energies were 0.5 eV off for Schottky and Frenkel pairs, nearly all in halides, and a like calculation of neutral oxygen vacancies was 0.8 eV off."}}, "run_times": {"this_property": ["Our DFT code, r²SCAN single point, 2 runs (10 atoms): 10 s (49 k-points) and 15 s (169 k-points) on 4 vCPUs (AMD EPYC).", "Our DFT code, r²SCAN single point with band energies, 2 runs (10 atoms, 49 k-points): 8 s (bands at 3 k-points) and 13 s (bands at 28 k-points) on 4 vCPUs (AMD EPYC).", "Our DFT code, HSE06 single point (10 atoms, 64 k-points): 55 s on 16 vCPUs (Intel Xeon).", "Our DFT code, r²SCAN single point with band energies (10 atoms, 100 k-points, bands at 4 k-points): 16 s on 4 vCPUs (Intel Xeon Platinum 8124M).", "Our DFT code, r²SCAN DFPT Γ-point phonons, permittivity and Born charges with their ground state (10 atoms, 100 k-points, 200-point k-mesh for the density and further k-points of its own for the field's response): 5.7 min on 4 vCPUs (Intel Xeon 6975P-C).", "pydefect, finite-size charge corrections, 13 runs: 2 to 6 s each on 4 vCPUs (Intel Xeon), summing to 40 s.", "Its runs, timed or not, include those on the perfect crystal, and any on an element, but not those behind its hull of competing phases."]}}